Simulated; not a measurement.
{"formula": "Ni2NbAl", "space_group": "Fm-3m", "property": "Raman spectrum", "method": {"name": "harmonic modes at Γ, from force constants by perturbation theory in r²SCAN", "program": "The DFT code, with our own scripts for the modes and their symmetries", "known_error": "In our tests on 8 metals, half of 23 measured Raman lines were met within 2.1%, but three were 13 to 15% off."}, "notes": ["The lines' areas aren't calculated.", "The k-points can move a metal's low modes far: in our tests a denser mesh raised one by half in one metal, and made a large imaginary one real in another.", "The remaining notes are on the crystal's structure and ground state.", "A real form can lie above another if it is made at high pressure or temperature. DFT can also misrank two forms, as r²SCAN puts rutile above anatase, and hcp Co above bcc."], "caution": "Some of these results are doubtful; see the notes after them.", "structure": {"cell": {"a": 5.948}, "sites": [["Ni", "8c", 0.25, 0.25, 0.25], ["Nb", "4a", 0, 0, 0], ["Al", "4b", 0.5, 0.5, 0.5]], "relaxed_in": "r²SCAN", "starting_structure": "a calculated one from the Materials Project"}, "values": {"lines_allowed_by_symmetry": 1, "strongest_line_cm-1": 117, "strongest_line_percent_of_area": null, "strongest_line_efficiency_1e-9_per_cm_per_sr": null, "total_efficiency_1e-9_per_cm_per_sr": null, "lines": [{"frequency_cm-1": 117, "symmetry": "T2g", "kinetic_energy_and_motion": "Ni 100%"}], "optical_modes_by_where_symmetry_allows_them": {"Raman": "T2g", "infrared": "2T1u"}}, "ground_state": {"method": "r²SCAN", "program": "dft", "energy_above_hull_meV_per_atom": 19, "magnetic_order": "none"}, "notes_on_the_results": {"notes": ["In r²SCAN the crystal has no gap, so any laser would be in resonance.", "A separate calculation of its harmonic spectrum, by frozen waves, found no imaginary mode at its own wavevectors.", "The remaining notes are on the crystal's structure and ground state.", "The crystal lies 19 meV per atom above another structure of this formula, one from Alexandria in space group P6_3/mmc."]}, "run_times": {"this_property": ["r²SCAN DFPT Γ-point phonons with their ground state (4 atoms, 16×16×16 k-mesh): 2.1 min on 16 vCPUs (Intel Xeon)."]}}